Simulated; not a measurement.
{"formula": "Fe7Ni3", "space_group": "C2/m", "property": "magnetic ground state among collinear orders", "method": {"name": "r²SCAN", "program": "dft", "known_error": "On metals of V to Ni other than oxides and halides in our tests, it told rightly whether a magnet has a net moment or is an antiferromagnet in 82 of 96, made strong magnets' net moments 14% too large on average, and gave moments to 13 of 22 that have no magnetic order. Its competing phases and elements may have used one too. Put on one zero, their energies agreed within 0.13 meV per atom in nine of ten, but about one magnetic run in fifty ended in another state."}, "notes": ["The moments are spins alone, and a site's is that within a sphere whose radius is about 0.4 of its atom's shortest bond.", "A label such as Fe1 counts that element's sites, in the structure's order.", "Moments that are too large can reverse the polarisation's sign, as they do in iron.", "r²SCAN puts the magnetic metals Cr, Fe and Co too low in energy beside many of their compounds, so one that has been made can seem unstable, most of all where that element is among its competing phases.", "In our tests r²SCAN made most magnetic metals' net moments too large, a few by over half. A weak moment can be several times too large, and even a large one may not be real."], "caution": "Some of these results are doubtful; see the notes after them.", "structure": {"cell": {"a": 14.344, "b": 2.9, "c": 5.651, "beta": 101.34}, "sites": [["Fe", "2a", 0, 0, 0], ["Fe", "4i", 0.2005, 0, 0.6023], ["Fe", "4i", 0.3982, 0, 0.1984], ["Fe", "4i", 0.4002, 0, 0.7007], ["Ni", "2c", 0, 0, 0.5], ["Ni", "4i", 0.1978, 0, 0.103]], "relaxed_in": "r²SCAN", "starting_structure": "a calculated one from the Alexandria database"}, "values": {"magnetic_order": "ferromagnetic", "kind_of_order_is_decided_in_this_method": true, "net_moment_μB_per_formula_unit": 22.08, "magnetisation_T": 2.23, "site_moments_μB": {"Fe1": 2.7, "Fe2": 2.85, "Fe3": 2.99, "Fe4": 2.99, "Ni1": 1.0, "Ni2": 0.88}, "spin_polarisation_at_fermi_level_percent": -60, "list_of_orders": [{"order": "parallel spins", "energy_meV_per_magnetic_atom": 0}, {"order": "spins opposed in none of the Fe2–Fe3 pairs at 2.45 Å, none of the Fe1–Fe4 pairs at 2.46 Å, all of the Fe2–Fe2 pairs at 2.47 Å, none of the Fe1–Fe3 pairs at 2.47 Å and none of the Fe2–Fe4 pairs at 2.48 Å", "energy_meV_per_magnetic_atom": 81}, {"order": "spins opposed in all of the Fe2–Fe3 pairs at 2.45 Å, none of the Fe1–Fe4 pairs at 2.46 Å, none of the Fe2–Fe2 pairs at 2.47 Å, none of the Fe1–Fe3 pairs at 2.47 Å and none of the Fe2–Fe4 pairs at 2.48 Å", "energy_meV_per_magnetic_atom": 119}]}, "measured": ["Measured on Fe0.7Ni0.3 (alloy): saturation moment per atom 2.272 μB (2 K, mean moment, mainly bcc with minor fcc before annealing).", "Measured on Fe0.7Ni0.3 (alloy, fcc, Fm-3m): saturation moment per atom 1.16 μB (powder, 5 K, 5 μm single-crystal particles, magnetization curve extrapolation)."], "ground_state": {"method": "r²SCAN", "program": "dft", "energy_above_hull_meV_per_atom": 39}, "notes_on_the_results": {"notes": ["By their coarse meshes of k-points, the list's energies can be several meV off.", "The polarisation is averaged over about 0.1 eV, and is negative since it favours the minority spin.", "The crystal's relaxation moved far from the starting structure.", "This is the lowest state found from 46 collinear starts. The list's distances and energies, per Fe or Ni atom, are from rougher runs with fewer k-points, on the structure relaxed from parallel spins. With the two compared states relaxed and with the full k-points, the best other state lies 77 meV per Fe or Ni atom higher. The list leaves out further states, from +142 up."]}}